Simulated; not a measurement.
{"formula": "GaN", "space_group": "P6_3mc", "property": "point defect", "of": {"defect": "interstitial K"}, "method": {"name": "HSE06 supercell at one k-point, with the atoms relaxed from where r²SCAN left them after a search in PBEsol, and corrected for its size, with r²SCAN's changes of energy in a larger supercell of 140 atoms", "program": "VASP 6.6.1, with our DFT code for the band gap and the permittivities, and pydefect 0.10.1 for the correction", "known_error": "This sort of defect wasn't checked systematically, but donors' levels deeper than 0.1 eV were 0.3 eV from measured ones on average, and anion vacancies' 0.5 eV; those tests had no larger supercell and no relaxation in the hybrid. This method failed a later check on impurities of many sorts, though it would have passed without the cases in Ge. It missed 11 of 52 measured levels, and we allowed at most a fifth. With each missed one put at a band edge, it was off by 17% of the gap on average, and a guess of mid-gap by 24%. That leaves out 54 more, which it hadn't settled or hadn't been run for. Of the 33 in hosts other than Ge it missed 2, and was off by 9%, against that guess's 24%."}, "notes": ["Charges from +1 to −1 were calculated, in a supercell of 72 atoms whose images lie 9.5 Å apart. There, at one mean-value k-point, away from Γ, VASP relaxed nine defect structures with PBEsol, and then, with r²SCAN, the best at each charge that the defect held. A relaxation stops, often at its first step in the second functional, once it is predicted to gain under 4 meV more in the first or 8 meV in the second, and that gain is counted. One that runs out of steps may have up to 50 meV left. The size correction (after Kumagai and Oba) uses a static permittivity of 9.6 to 10.6 by axis.", "Only its likeliest places were calculated, so a lower one may have been missed. Only the nearest neighbours are listed, so longer bonds may be left out.", "The remaining notes are on the crystal's structure and ground state.", "The gap in r²SCAN is typically 20 to 30% too narrow, by our tests."], "caution": "Some of these results are doubtful; see the notes after them.", "values": {"host_band_gap_eV": 3.2, "stable_charges": [1, 0], "transition_levels": [{"charges": "+1/0", "above_valence_band_eV": 3.17, "below_conduction_band_eV": 0.03, "kind": "shallow donor"}]}, "structure": {"cell": {"a": 3.183, "c": 5.183}, "sites": [["Ga", "2b", "1/3", "2/3", 0], ["N", "2b", "1/3", "2/3", 0.3768]], "relaxed_in": "r²SCAN", "starting_structure": "a calculated one from the Materials Project"}, "ground_state": {"method": "r²SCAN", "program": "our DFT code", "energy_above_hull_meV_per_atom": 0, "magnetic_order": "none"}, "notes_on_the_results": {"notes": ["VASP then relaxed the perfect cell and two of the defect's structures in HSE06, on the same lattice. The perfect cell's atoms hardly moved. The valence-band top is the perfect cell's highest level, moved by r²SCAN's step from its k-point to the true top, and the gap of 3.2 eV is HSE06's by our DFT code.", "With r²SCAN, VASP also relaxed the states that are stable or nearly so in a larger supercell, of 140 atoms whose images lie 12.2 Å apart, and corrected them likewise. That changed their energies by +0.21 eV at +1. HSE06 wasn't run in that cell, and its energies at those charges are given the same changes.", "As the Fermi level rises through the gap, the defect's charge goes from +1 to 0. (+1/0) is shallow: no deeper state of its electron was found, and a hydrogen-like model with a calculated band mass of 0.19 free-electron masses binds it by roughly 0.027 eV. No negative state was found to be stable in the gap.", "Counting from the valence-band top, the study from r²SCAN's energies, in the same gap, has (+1/0) shallow, about 0.027 eV from the conduction-band bottom by a hydrogen-like model.", "At a charge of +1, it has 5 N at 2.24 to 2.57 Å and 5 Ga at 2.38 to 2.68 Å, and one Ga atom has moved 1.2 Å away from it.", "In HSE06 some of the charge is in a band at a charge of 0, so that state is left out.", "The defect's own relaxation in HSE06 gained 0.01 eV at +1.", "These further numbers aren't settled. A state at a charge of 0 isn't counted, since some of the charge is in a band. If it is counted, then by HSE06's own states, at +1 and 0, (+1/0) lies 0.50 eV inside the conduction band. The energy of so spread an electron depends on the cell. At its one k-point, the perfect crystal's lowest empty level lies 1.11 eV above the conduction-band bottom, and the electron gains up to 0.16 eV by exchange with itself.", "A shallow level's depth isn't the hybrid's own, since the model takes its mass and permittivity from the study in r²SCAN. HSE06 often makes so wide a gap too narrow, by a few tenths of an eV or, in the widest, by over 2 eV, so levels may lie further from one edge or both than is given, and one just inside the true gap may be missed.", "The functionals r²SCAN, HSE06 and DD-RSH-CAM agree that this defect can turn positive (a donor level), and that it is stable at a charge of +1 and 0. A level counts here however deep it is, and needn't dope the crystal. The one level that can be compared is (+1/0): r²SCAN, HSE06 and DD-RSH-CAM make it shallow by the same hydrogen-like model, and differ by under 1% of the gap. These results aren't independent: each hybrid starts from r²SCAN's structures and spins and tries no other charge, and r²SCAN takes HSE06's band edges.", "Across a series of dopants between the atoms in this crystal, r²SCAN, HSE06 and DD-RSH-CAM mostly agree on the trend of the levels that all three give as values. Among 7 dopants, 11 pairs of those levels have the same charges and lie at least 5% of the gap apart in some functional, and all three put 10 of these pairs in the same order. That leaves out any level that one of them doesn't settle, on which they may agree less. On whether a dopant can turn positive, negative, both or neither anywhere in the gap, they agree for 10 of the 10 whose stable charges all three give."]}, "run_times": {"this_property": ["Our DFT code, r²SCAN single point (4 atoms, 245 k-points): 5 s on 4 vCPUs (AMD EPYC).", "Our DFT code, HSE06 single point (4 atoms, 245 k-points): 9 s on 16 vCPUs (AMD EPYC).", "Our DFT code, r²SCAN single point with band energies (4 atoms, 486 k-points, bands at 4 k-points): 3 s on 4 vCPUs (AMD EPYC).", "Our DFT code, r²SCAN DFPT Γ-point phonons, permittivity and Born charges with their ground state (4 atoms, 486 k-points, further k-points of its own for the field's response): 17 s on 4 vCPUs (AMD EPYC).", "pydefect, finite-size charge corrections, 10 runs: 2 to 3 s each on 4 vCPUs, summing to 25 s.", "Its runs, timed or not, include those on the perfect crystal, and the semilocal search for the defect's structures."]}}